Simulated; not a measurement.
{"formula": "Ca2Rh3Al", "space_group": "R-3m", "property": "optical response and colour of a metal", "method": {"name": "r²SCAN", "program": "dft", "known_error": "In our tests on 21 metals, its reflectance near 633 nm missed the measured one by 4 percentage points in the median, but by 19 to 28 in copper, TiN and AuAl₂, and in an earlier test by 38 in VN."}, "notes": ["The spectrum is that of independent particles, without local fields or spin–orbit coupling. The free electrons' damping isn't calculated, but taken as 0.1 eV. The transitions between bands are smeared by 0.1 eV, and their lifetimes, which would smooth peaks and dips, are left out.", "A reflectance is a flat surface's at normal incidence, and the colour is that of its mirror reflection in daylight. They and ε are means over polarisations. The film is free-standing and has that mean ε, and the sunlight is AM1.5G. The sphere is far smaller than the wavelength, and a value for a range is a mean over photon energy.", "The lowest plasmon is taken as the first energy at which ε₁ rises through zero with an ε₂ under 2, or under 5 if that zero is sharp. The strongest peak of energy loss can lie far higher. Over 8 eV ε₁ often grazes zero, so the plasmon can be many eV wide, and another zero could have counted. Its energy hasn't been tested against measurement."], "structure": {"cell": {"a": 5.555, "c": 11.951}, "sites": [["Ca", "6c", 0, 0, 0.3727], ["Rh", "9d", 0.5, 0, 0.5], ["Al", "3a", 0, 0, 0]], "relaxed_in": "r²SCAN", "starting_structure": "a calculated one from the Alexandria database"}, "values": {"unscreened_plasma_energy_of_free_electrons_eV": 3.89, "least_unscreened_plasma_energy_over_polarisations_eV": 3.72, "polarisation_of_plasmon_and_onset": "along c", "lowest_plasmon_eV": 8.9, "interband_onset_eV": null, "reflectance_percent": {"450 nm": 56, "550 nm": 62, "633 nm": 62, "650 nm": 61}, "permittivity_at_633_nm": {"ε1": -5.9, "ε2": 21}, "interband_ε2": {"0.5 eV": 58, "0.75 eV": 49, "1 eV": 42, "1.25 eV": 34, "1.5 eV": 23, "2 eV": 20, "3 eV": 9.4, "5 eV": 6.7}, "plasmonic_quality_−ε1/ε2_at_633_nm": 0.28, "colour_CIELAB": {"L*": 82, "a*": -1, "b*": 5, "C*": 5}, "sunlight_absorbed_by_an_opaque_piece_percent": 38, "daylight_through_a_10_nm_film_percent": 25, "width_of_hyperbolic_range_eV": 0.0, "absorption_of_a_small_sphere_in_water_um2_per_um3": {"400 to 700 nm": 20, "700 to 1350 nm": 5.1}, "mean_interband_ε2_from_800_to_2500_nm": 41}, "ground_state": {"method": "r²SCAN", "program": "dft", "energy_above_hull_meV_per_atom": 3, "magnetic_order": "none"}, "notes_on_the_results": {"notes": ["The free electrons' plasma energy is 3.89 eV (3.7 across c and 4.2 along c). The plasmon is given for light polarised along c, where the crystal conducts best. That polarisation's ε₁ first rises through zero at 1.37 eV, but with an ε₂ of 17 that is too damped to count as a plasmon. The lowest zero that is sharp, or has little loss, is the plasmon at 8.90 eV.", "Up to 8 eV, the mean ε₂ of the transitions between bands has a local peak of 4.5 at 6.4 eV. For light polarised along c, the ε₂ of the transitions between bands is already over 1 at 0.3 eV, the lowest energy that is looked at, so no onset is given. A clear window, in which it stays under 1 just above the plasmon, is looked for only where the plasmon lies under 5 eV.", "At 633 nm, by axis, ε is −10 + 20i across c and 3.0 + 24i along c. Depending on the polarisation, it reflects 65% across c and 55% along c, a contrast of 11 points by the unrounded values.", "The absorption of a small sphere of it in water has no strong, clear peak between 0.5 and 5 eV, but rises to 78 μm² per μm³ by 5 eV. The sphere's plasmon needs ε₁ near −3.5 and a small ε₂.", "From 1.37 eV to 2.21 eV, ε₁ is negative for one polarisation and positive for another, and that is the widest of several such stretches. But to count as hyperbolic it has to be larger in size than ε₂ in both, and no such range is 0.05 eV wide. Within that stretch it comes nearest at 1.68 eV, where ε is −8.8 + 23i across c and 7.2 + 20i along c."]}, "run_times": {"this_property": ["r²SCAN single point with independent-particle optics (6 atoms, 676 k-points, 57 empty bands, k·p interpolation between the k-points): 23 min on 4 vCPUs (AMD EPYC)."]}}